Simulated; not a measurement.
{"formula": "Ti8FeGa2", "space_group": "Immm", "property": "electric field gradients and quadrupole couplings", "method": {"name": "r²SCAN", "program": "dft", "known_error": "In our tests on 74 crystals, none a known magnet or with a U, 83 quadrupole couplings lay typically 10% from the measured ones, but small ones can be far off, and in four salts with nearly degenerate d orbitals Fe's Mössbauer splittings were mostly 1.6 to 3 times too large."}, "notes": ["The gradients are for atoms at rest. Vzz is the tensor's principal value of largest size. A coupling is the size of eQVzz/h, for the isotope's tabulated quadrupole moment Q (Stone, IAEA, INDC(NDS)-0833, 2021). A site's number counts its element's sites in the structure's order.", "The gradients are those of the magnetic state, whose order, uneven filling of the orbitals or slight distortion can give a site a gradient or an asymmetry that the structure's symmetry forbids. Where it makes a site's atoms differ, the largest is given. An NQR line leaves out the hyperfine field of that order, which would split it.", "The remaining notes are on the crystal's structure and ground state.", "r²SCAN puts the magnetic metals Cr, Fe and Co too low in energy beside many of their compounds, so one that has been made can seem unstable, most of all where that element is among its competing phases.", "r²SCAN can give a metal moments that are too large, or that the real one lacks, and can choose the wrong order."], "caution": "Some of these results are doubtful; see the notes after them.", "structure": {"cell": {"a": 4.534, "b": 5.996, "c": 12.987}, "sites": [["Ti", "4g", 0, 0.2619, 0], ["Ti", "4i", 0, 0, 0.1775], ["Ti", "8l", 0, 0.2336, 0.369], ["Fe", "2b", 0, 0.5, 0.5], ["Ga", "4j", 0.5, 0, 0.3124]], "relaxed_in": "r²SCAN", "starting_structure": "a calculated one from the Alexandria database"}, "values": {"sites": {"Ti1": {"Vzz_1e21_V_per_m2": 1.72, "asymmetry": 0.62, "isotope": "49Ti", "quadrupole_coupling_size_MHz": 10.3, "highest_NQR_line_MHz": 2.11}, "Ti2": {"Vzz_1e21_V_per_m2": 1.76, "asymmetry": 0.74, "isotope": "49Ti", "quadrupole_coupling_size_MHz": 10.5, "highest_NQR_line_MHz": 2.13}, "Ti3": {"Vzz_1e21_V_per_m2": 4.0, "asymmetry": 0.66, "isotope": "49Ti", "quadrupole_coupling_size_MHz": 23.9, "highest_NQR_line_MHz": 4.88}, "Fe": {"Vzz_1e21_V_per_m2": 6.12, "asymmetry": 0.35}, "Ga": {"Vzz_1e21_V_per_m2": -2.48, "asymmetry": 0.93, "Vzz_axis": "along a", "isotope": "69Ga", "quadrupole_coupling_size_MHz": 10.2, "highest_NQR_line_MHz": 5.81}}}, "ground_state": {"method": "r²SCAN", "program": "dft", "energy_above_hull_meV_per_atom": 56, "magnetic_order": "antiferromagnetic"}, "notes_on_the_results": {"notes": ["By Löwdin's projections, Ga's p orbital along the axis of Vzz holds 1.03 electrons, and the two across it 0.98 each on average. These counts move charge from anions to cations, so they compare only between sites with like neighbours, and to about 0.03 electron. In our tests an imbalance of under 0.2 electron followed the gradient poorly.", "At Ti1, Ti2, Ti3 and Fe, a coarser mesh of k-points may change the gradient by up to a quarter, or by 0.04 × 10²¹ V/m² where it is small.", "Where the asymmetry is near 1, Vzz's sign and axis say little."]}, "run_times": {"this_property": ["r²SCAN single point with electric field gradients, 2 runs (22 atoms, spin-polarised): 2.6 min (252 k-points) and 7.6 min (576 k-points) on 16 vCPUs (Intel Xeon).", "r²SCAN single point (22 atoms, 252 k-points, spin-polarised): 98 s on 16 vCPUs (AMD EPYC).", "Together these used 3.2 vCPU-hours."]}}